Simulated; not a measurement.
{"formula": "Tl3Bi2NpS6", "space_group": "C2/m", "property": "altermagnetism and spin splitting", "method": {"name": "r²SCAN+rVV10", "program": "dft", "known_error": "Its classing of a given order agreed with a second analysis for all 137 antiferromagnets in our tests, so it is as sure as the calculated order and structure."}, "notes": ["These values belong to the calculated collinear order, which may well not be the real one, and another order would have others.", "In the calculated order, spins are opposed in half of the Np–Np pairs at 7.11 Å and in all at 7.15 Å. The real crystal's pattern can be another.", "The values leave out spin–orbit coupling.", "The remaining notes are on the crystal's structure and ground state.", "A partly filled 5f shell has several states in r²SCAN, and a calculation can end in one that is up to 0.1 eV per atom above the lowest, with another gap and another ranking of the magnetic orders.", "The moments on neptunium are the spins alone, without the orbital moment, which opposes the spin and is usually as large or larger. The real moments on neptunium, and their order, may be quite different, or they may vanish.", "r²SCAN puts the filled 5f levels of neptunium too high and the empty ones too low, so the real gap may be much wider than r²SCAN's.", "The ground state's two gaps alone don't show whether spin–orbit coupling has inverted the bands.", "With spin–orbit coupling a gap in r²SCAN+rVV10 is usually too narrow, unless the bands are inverted, so it needn't be nearer the real one than the gap without.", "r²SCAN+rVV10 can choose the wrong magnetic order, or give one to a crystal that really has none."], "caution": "The crystal's structure or ground state is in some doubt; see the notes after the results.", "values": {"is_altermagnet": false, "largest_spin_moment_within_a_sphere_μB": 3.65}, "structure": {"cell": {"a": 7.147, "b": 12.285, "c": 7.735, "beta": 107.63}, "sites": [["Tl", "2a", 0, 0, 0], ["Tl", "4g", 0, 0.3332, 0], ["Bi", "4h", 0, 0.1666, 0.5], ["Np", "2d", 0, 0.5, 0.5], ["S", "4i", 0.2357, 0, 0.7074], ["S", "8j", 0.2368, 0.3345, 0.71]], "relaxed_in": "r²SCAN+rVV10", "starting_structure": "a calculated one from the Alexandria database"}, "ground_state": {"method": "r²SCAN+rVV10", "program": "dft", "energy_above_hull_meV_per_atom": 10, "magnetic_order": "antiferromagnetic", "kind_of_order_is_decided_in_this_method": false}, "notes_on_the_results": {"notes": ["It isn't an altermagnet, since a translation takes one spin's atoms to the other's, which makes the two spins' bands the same at every k-point. None of the orders that were searched is one.", "The remaining notes are on the crystal's structure and ground state.", "The magnetic order is undecided, since the lowest states are too close to rank with confidence."]}}